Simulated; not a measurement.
{"formula": "LaSc4Au5", "space_group": "P4/mmm", "property": "Bader charges", "method": {"name": "r²SCAN, with Bader's analysis of the density", "program": "our DFT code", "known_error": "In our tests on over 100 crystals, our DFT code's and VASP's mean charges of an element differed by 0.01 e in the median, and by about 0.3 e at most, in perchlorates, where our DFT code's match a calculation with all the electrons."}, "notes": ["Sites are numbered by element in the order of the structure's list, and are given only where an element's atoms differ by 0.05 e or more.", "A Bader charge is not an oxidation state: in a salt it's usually smaller, and in an alloy it also counts how the atoms share the space.", "Our own script averages the atoms' charges, and gives any maximum of the density on a bond between two like atoms of a non-metal or metalloid to those atoms.", "Electrons between the atoms, as in an electride, count as an atom's unless the density has a maximum there.", "The values leave out spin–orbit coupling."], "values": {"mean_charges_e": {"La": 1.3, "Sc": 1.66, "Au": -1.59}, "charges_of_unlike_sites_e": {"Au1": -1.64, "Au2": -1.52, "Au3": -1.64}, "mean_basin_volumes_Å3": {"La": 22.6, "Sc": 11.0, "Au": 27.9}}, "structure": {"cell": {"a": 3.421, "c": 17.595}, "sites": [["La", "1a", 0, 0, 0], ["Sc", "2g", 0, 0, 0.2144], ["Sc", "2g", 0, 0, 0.4049], ["Au", "1d", 0.5, 0.5, 0.5], ["Au", "2h", 0.5, 0.5, 0.1278], ["Au", "2h", 0.5, 0.5, 0.3087]], "relaxed_in": "r²SCAN", "starting_structure": "a calculated one from the Alexandria database"}, "ground_state": {"method": "r²SCAN", "program": "our DFT code", "energy_above_hull_meV_per_atom": 23, "magnetic_order": "none"}, "run_times": {"this_property": ["Our DFT code, r²SCAN single point with Bader charges (10 atoms, 400 k-points): 34 s on 4 vCPUs (AMD EPYC)."]}}